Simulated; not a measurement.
{"formula": "SrAg3S3", "space_group": "R-3", "property": "optical response and colour of a metal", "method": {"name": "r²SCAN", "program": "dft", "known_error": "In our tests on 21 metals, its reflectance near 633 nm missed the measured one by 4 percentage points in the median, but by 19 to 28 in copper, TiN and AuAl₂, and in an earlier test by 38 in VN."}, "notes": ["The spectrum is that of independent particles, without local fields or spin–orbit coupling. The free electrons' damping isn't calculated, but taken as 0.1 eV. The transitions between bands are smeared by 0.1 eV, and their lifetimes, which would smooth peaks and dips, are left out.", "A reflectance is a flat surface's at normal incidence, and the colour is that of its mirror reflection in daylight. They and ε are means over polarisations. The film is free-standing and has that mean ε, and the sunlight is AM1.5G. The sphere is far smaller than the wavelength, and a value for a range is a mean over photon energy.", "r²SCAN puts the filled d bands of Ag too high, so any transitions from them begin too low, in a true metal by some tenths of an eV.", "The lowest plasmon is taken as the first energy at which ε₁ rises through zero with an ε₂ under 2, or under 5 if that zero is sharp. The strongest peak of energy loss can lie far higher."], "values": {"unscreened_plasma_energy_of_free_electrons_eV": 2.06, "least_unscreened_plasma_energy_over_polarisations_eV": 1.32, "polarisation_of_plasmon_and_onset": "across c", "lowest_plasmon_eV": 1.51, "interband_onset_eV": null, "width_of_clear_window_above_plasmon_eV": 1.75, "reflectance_percent": {"450 nm": 17, "550 nm": 12, "633 nm": 8, "650 nm": 8}, "permittivity_at_633_nm": {"ε1": 3.3, "ε2": 0.28}, "interband_ε2": {"0.5 eV": 22, "0.75 eV": 6.1, "1 eV": 2.3, "1.25 eV": 1.0, "1.5 eV": 0.39, "2 eV": 0.2, "3 eV": 0.91, "5 eV": 5.3}, "colour_CIELAB": {"L*": 41, "a*": -3, "b*": -12, "C*": 12}, "sunlight_absorbed_by_an_opaque_piece_percent": 72, "daylight_through_a_10_nm_film_percent": 94, "width_of_hyperbolic_range_eV": 0.38, "absorption_of_a_small_sphere_in_water_um2_per_um3": {"400 to 700 nm": 1.6, "700 to 1350 nm": 18}, "mean_interband_ε2_from_800_to_2500_nm": 4.5}, "structure": {"cell": {"a": 7.285, "c": 21.285}, "sites": [["Ag", "18f", 0.0019, 0.318, 0.1203], ["Sr", "6c", 0, 0, 0.3336], ["S", "18f", 0.0013, 0.3454, 0.9149]], "relaxed_in": "r²SCAN", "starting_structure": "a calculated one from the Alexandria database"}, "ground_state": {"method": "r²SCAN", "program": "dft", "energy_above_hull_meV_per_atom": 101, "magnetic_order": "none"}, "notes_on_the_results": {"notes": ["The free electrons' plasma energy is 2.06 eV (2.3 across c and 1.3 along c). The plasmon is given for light polarised across c, where the crystal conducts best. With the transitions between bands, the lowest plasmon lies at 1.51 eV, where that polarisation's ε₁ rises through zero and ε₂, with the free electrons' part, is 0.59. By axis, the lowest plasmons are: 1.51 eV across c and 0.96 eV along c.", "Up to 8 eV, the mean ε₂ of the transitions between bands has a local peak of 7.5 at 4.5 eV. For light polarised across c, the ε₂ of the transitions between bands is already over 1 at 0.3 eV, the lowest energy that is looked at, so no onset is given. But it falls under 1 higher up. Counting only energies below 5 eV, it stays there longest from 1.29 eV, and that stretch ends at 3.26 eV. It stays under 1 from the plasmon up to 3.26 eV, which is a clear window of 1.75 eV.", "At 633 nm, depending on the polarisation, it reflects 5% across c and 14% along c, a contrast of 8 points by the unrounded values.", "Between 0.5 and 5 eV, a small sphere of it in water absorbs with its most prominent peak at 1.25 eV, where its cross-section for each volume is 57 μm² per μm³ and ε is −3.1 + 1.5i for the polarisation that absorbs most. The sphere's plasmon needs ε₁ near −3.5 and a small ε₂.", "From 1.06 eV to 1.44 eV the crystal is hyperbolic: ε₁ is negative for one polarisation and positive for another, and in both larger in size than ε₂. The loss matters least at 1.28 eV, where ε is −2.7 + 1.3i across c and 2.4 + 0.63i along c. Its lower end is set by the positive ε₁, and just beyond it ε is 1.0 + 1.1i along c. Its upper end is set by the negative ε₁, and just beyond it ε is −0.57 + 0.65i across c."]}, "run_times": {"this_property": ["r²SCAN single point with independent-particle optics (14 atoms, 200 k-points, 188 bands, k·p interpolation between the k-points): 53 s on 16 vCPUs (Intel Xeon)."]}}